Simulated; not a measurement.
{"formula": "EuF2", "space_group": "Fm-3m", "property": "relaxed structure and ground state", "method": {"name": "r²SCAN", "program": "dft", "in_general": "The crystal is relaxed with density functional theory in a plane-wave PAW code, using r²SCAN, a meta-GGA functional, with spin. DFT starts from a learned potential's guess (PET-MAD or PET-OMat) where that lies near the starting structure, and from the starting structure too where the guess goes far. A few collinear magnetic orders are tried wherever a moment survives, and the relaxation keeps the starting symmetry unless such an order lowers it. All this is at 0 K, for perfectly ordered crystals, without zero-point energy, spin–orbit coupling, a Hubbard U or long-range dispersion forces.", "caveats": ["r²SCAN can make the volume of a compound of divalent Eu 5% too small. It also binds trivalent Eu too weakly, by about 0.6 eV for each Eu atom beyond its usual error, in our test against measurement.", "The ground state's runs didn't search the filling of the open d or f shell, so a state of lower energy, perhaps with a gap, may have been missed."]}, "notes": ["r²SCAN can make the volume of a compound of divalent Eu 5% too small. It also binds trivalent Eu too weakly, by about 0.6 eV for each Eu atom beyond its usual error, in our test against measurement."], "caution": "Some of these results are doubtful; see the notes after them.", "values": {"volume_Å3_per_atom": 16.32, "density_g_per_cm3": 6.44, "formation_energy_eV_per_atom": -4.09, "cohesive_energy_eV_per_atom": 5.4, "band_gap_eV": 0.05, "least_direct_gap_eV": 0.15, "magnetic_order": "ferromagnetic", "net_spin_moment_μB_per_formula_unit": 7.0, "largest_atomic_spin_moment_μB": 6.78}, "structure": {"cell": {"a": 5.807}, "sites": [["Eu", "4a", 0, 0, 0], ["F", "8c", 0.25, 0.25, 0.25]], "relaxed_in": "r²SCAN", "starting_structure": "a measured one from the Crystallography Open Database", "before_relaxation": {"space_group": "Fm-3m", "cell": {"a": 5.796}, "sites": [["Eu", "4a", 0, 0, 0], ["F", "8c", 0.25, 0.25, 0.25]]}}, "measured": ["Measured at an unlisted temperature: a = 5.796 Å (Naturwissenschaften 26, 495, 1938; COD 1010395). Cells that old were often given in kX units, and so may be 0.2% too short. The relaxed volume is 0.6% larger."], "notes_on_the_results": {"notes": ["Relaxed EuF₂: space group Fm-3m, 3 atoms in the primitive cell, 16.32 Å³ per atom, 6.44 g/cm³", "Neighbours: Eu has 8 F at 2.51 Å [EuF₈ cube]. F has 4 Eu at 2.51 Å.", "Formation energy: −4.090 eV per atom, from distorted bcc Eu (space group Cmme, antiferromagnetic in r²SCAN) and F₂ molecules.", "Magnetism: undecided, since the lowest states are too close to rank with confidence. One has opposed spins and no net moment, and the results here are for another, which is ferromagnetic, with a net moment of 7.00 μB per formula unit (μ₀M = 1.666 T). The moments within atomic spheres, whose radii are about 0.4 of each atom's shortest bond and so grow with it, are Eu 6.78 μB.", "This is the lowest state found from four collinear starts. On the structure relaxed from parallel spins, rougher runs with fewer k-points give the states these energies in meV per Eu, by the share of Eu–Eu pairs that are opposed: parallel, 0; half at 4.11 Å and all at 5.81 Å, +1.4; 2/3 at 4.11 Å and 1/3 at 5.81 Å, +1.8; 2/3 at 4.11 Å and none at 5.81 Å, +1.8. With the full k-points, and relaxed only where that promised a gain, the best other state lies 1.3 meV per Eu higher. The gap depends on the order: in r²SCAN and on the same k-points, the other state, with opposed spins and no net moment, has a gap of 0.30 eV.", "Band gap (r²SCAN): 0.05 eV, indirect, from X to Γ. Both edges belong to the majority spin. The least direct gap within one spin is 0.15 eV, at Γ. But r²SCAN puts europium's filled 4f states too high, so the real gap may be much wider."], "on_the_method": {"caveats": ["The least direct gap within one spin is 0.15 eV, at Γ. But r²SCAN puts europium's filled 4f states too high, so the real gap may be much wider."]}}, "run_times": {"this_calculation": ["r²SCAN single point, 7 runs (spin-polarised): from 2 s (3 atoms, 8×8×8 k-mesh, light settings) to 20 s (12 atoms, 128 k-points, light settings) on 4 vCPUs (Intel Xeon), summing to 46 s.", "r²SCAN single point, 2 runs (spin-polarised): 14 s (6 atoms, 2,048 k-points) and 42 s (12 atoms, 1,024 k-points) on 16 vCPUs (Intel Xeon).", "r²SCAN relaxation (3 atoms, 9×9×9 k-mesh, spin-polarised, 4 steps): 9 s on 4 vCPUs (Intel Xeon).", "r²SCAN relaxation (3 atoms, 16×16×16 k-mesh, spin-polarised, 2 steps): 9 s on 16 vCPUs (Intel Xeon).", "r²SCAN single point with band energies, 2 runs (3 atoms, 16×16×16 k-mesh, spin-polarised): 12 s (bands at 5 k-points) and 14 s (bands at 145 k-points) on 4 vCPUs (Intel Xeon).", "Together these used 23 vCPU-minutes."]}}